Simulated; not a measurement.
{"formula": "InGa2F9", "space_group": "P321", "property": "band gap under pressure", "method": {"name": "r²SCAN, from cells of slightly less and more volume with the shape and atoms relaxed, at 0 K", "program": "dft", "known_error": "In our tests of r²SCAN on nine mostly stiff crystals without moments, the gap's dE/d ln V was on average 1.0 eV from the measured one and its dE/dP 7 meV per GPa, though a soft crystal's error per GPa can be many times that."}, "notes": ["The remaining notes are on the crystal's structure and ground state.", "The gap of a halide in r²SCAN is typically 25 to 35% too narrow, by our tests."], "caution": "Some of these results are doubtful; see the notes after them.", "values": {"gap_slope_with_pressure_meV_per_GPa": 55.0, "gap_slope_with_log_volume_eV": -1.04, "least_direct_gap_slope_with_log_volume_eV": -0.4, "hydrostatic_bulk_modulus_GPa": 18.9}, "structure": {"cell": {"a": 5.001, "c": 7.007}, "sites": [["In", "1a", 0, 0, 0], ["Ga", "2d", "1/3", "2/3", 0.3469], ["F", "3f", 0.6174, 0, 0.5], ["F", "6g", 0.0504, 0.3457, 0.1871]], "relaxed_in": "r²SCAN", "starting_structure": "a calculated one, made by putting other elements into a structure from the Materials Project or the Crystallography Open Database and relaxing it with the learned potential PET-OMat"}, "ground_state": {"method": "r²SCAN", "program": "dft", "energy_above_hull_meV_per_atom": 25, "band_gap_eV": 5.4, "magnetic_order": "none"}, "notes_on_the_results": {"notes": ["With 2% less and more volume (steps of 0.02 in ln V), and the shape and atoms relaxed, the pressure changes by +0.44 and −0.31 GPa, which is a bulk modulus of 18.9 GPa. Each 1% of volume changes a by 0.56% and c by −0.12%.", "The r²SCAN gap changes by +20 meV when squeezed and by −21 meV when stretched, so dE/d ln V is −1.04 eV and dE/dP is 55.0 meV per GPa.", "The least direct gap changes by +8 meV when squeezed and by −8 meV when stretched, so its dE/d ln V is −0.40 eV and its dE/dP is 21.3 meV per GPa.", "A slope of under 1 eV in the volume is within the method's error, so even its sign is unsure."]}, "run_times": {"this_property": ["r²SCAN relaxation in a fixed cell, 5 runs (12 atoms, 288 k-points): from 6 s (1 step) to 12 s (5 steps) on 16 vCPUs (AMD EPYC), summing to 45 s.", "r²SCAN single point with band energies, 3 runs (12 atoms, 72 k-points, bands at 24 k-points): 11 s each on 4 vCPUs (AMD EPYC), summing to 33 s.", "Together these used 14 vCPU-minutes."]}}